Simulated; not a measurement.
{"formula": "LaMg6Cu6", "space_group": "Immm", "property": "optical response and colour of a metal", "method": {"name": "r²SCAN", "program": "dft", "known_error": "In our tests on 21 metals, its reflectance near 633 nm missed the measured one by 4 percentage points in the median, but by 19 to 28 in copper, TiN and AuAl₂, and in an earlier test by 38 in VN."}, "notes": ["The spectrum is that of independent particles, without local fields or spin–orbit coupling. The free electrons' damping isn't calculated, but taken as 0.1 eV. The transitions between bands are smeared by 0.1 eV, and their lifetimes, which would smooth peaks and dips, are left out.", "A reflectance is a flat surface's at normal incidence, and the colour is that of its mirror reflection in daylight. They and ε are means over polarisations. The film is free-standing and has that mean ε, and the sunlight is AM1.5G. The sphere is far smaller than the wavelength, and a value for a range is a mean over photon energy.", "r²SCAN puts the filled d bands of Cu too high, so any transitions from them begin too low, in a true metal by some tenths of an eV. r²SCAN misplaces the f levels of La, so the transitions from or to them are unreliable.", "The lowest plasmon is taken as the first energy at which ε₁ rises through zero with an ε₂ under 2, or under 5 if that zero is sharp. The strongest peak of energy loss can lie far higher. Over 8 eV ε₁ often grazes zero, so the plasmon can be many eV wide, and another zero could have counted. Its energy hasn't been tested against measurement."], "values": {"unscreened_plasma_energy_of_free_electrons_eV": 4.23, "least_unscreened_plasma_energy_over_polarisations_eV": 4.01, "polarisation_of_plasmon_and_onset": "along c", "lowest_plasmon_eV": 11.42, "interband_onset_eV": null, "reflectance_percent": {"450 nm": 60, "550 nm": 66, "633 nm": 73, "650 nm": 74}, "permittivity_at_633_nm": {"ε1": -13, "ε2": 11}, "interband_ε2": {"0.5 eV": 177, "0.75 eV": 81, "1 eV": 45, "1.25 eV": 26, "1.5 eV": 16, "2 eV": 11, "3 eV": 7.5, "5 eV": 4.3}, "plasmonic_quality_−ε1/ε2_at_633_nm": 1.2, "colour_CIELAB": {"L*": 85, "a*": 1, "b*": 6, "C*": 6}, "sunlight_absorbed_by_an_opaque_piece_percent": 25, "daylight_through_a_10_nm_film_percent": 34, "width_of_hyperbolic_range_eV": 0.0, "absorption_of_a_small_sphere_in_water_um2_per_um3": {"400 to 700 nm": 24, "700 to 1350 nm": 2.7}, "mean_interband_ε2_from_800_to_2500_nm": 58}, "structure": {"cell": {"a": 5.162, "b": 9.226, "c": 9.323}, "sites": [["La", "2a", 0, 0, 0], ["Mg", "4g", 0, 0.3407, 0], ["Mg", "4i", 0, 0, 0.3493], ["Mg", "4j", 0.5, 0, 0.196], ["Cu", "4h", 0, 0.2716, 0.5], ["Cu", "8k", 0.25, 0.25, 0.25]], "relaxed_in": "r²SCAN", "starting_structure": "a calculated one from the Alexandria database"}, "ground_state": {"method": "r²SCAN", "program": "dft", "energy_above_hull_meV_per_atom": 56, "magnetic_order": "none"}, "notes_on_the_results": {"notes": ["The free electrons' plasma energy is 4.23 eV (4.2 along a, 4.0 along b and 4.5 along c). The plasmon is given for light polarised along c, where the crystal conducts best. With the transitions between bands, the lowest plasmon lies at 11.42 eV, where that polarisation's ε₁ rises through zero and ε₂, with the free electrons' part, is 0.81.", "For light polarised along c, the ε₂ of the transitions between bands is already over 1 at 0.3 eV, the lowest energy that is looked at, so no onset is given. A clear window, in which it stays under 1 just above the plasmon, is looked for only where the plasmon lies under 5 eV.", "At 633 nm, depending on the polarisation, it reflects 70% along a, 79% along b and 69% along c, a contrast of 9 points by the unrounded values.", "The absorption of a small sphere of it in water has no strong, clear peak between 0.5 and 5 eV, but rises to 124 μm² per μm³ by 5 eV. The sphere's plasmon needs ε₁ near −3.5 and a small ε₂."]}, "run_times": {"this_property": ["r²SCAN single point with independent-particle optics (13 atoms, 320 k-points, 80-point k-mesh for the optics, 173 bands, k·p interpolation between the k-points): 2.2 min on 4 vCPUs (Intel Xeon)."]}}